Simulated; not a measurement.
{"formula": "NiFe3Cr2(PO4)6", "space_group": "P1", "property": "magnetic ground state among collinear orders", "method": {"name": "r²SCAN+U (U = 2.4 eV on Ni, 2.5 eV on Fe and 1 eV on Cr)", "program": "dft", "known_error": "On oxides and halides with a U in our tests, it told rightly whether a magnet has a net moment or is an antiferromagnet in 158 of 184, missed measured ordered moments by 0.3 μB on average, and gave an order to 10 of 11 that really have none. Its competing phases and elements may have used any of our builds. Put on one zero, their energies agreed within 0.13 meV per atom in nine of ten, but about one magnetic run in fifty ended in another state."}, "notes": ["The moments are spins alone, and a site's is that within a sphere whose radius is about 0.4 of its atom's shortest bond.", "A label such as Fe3 counts that element's sites, in the structure's order.", "In our tests on oxides, the gap in r²SCAN with a U missed measured ones by 0.5 eV on average, and was about as often too wide as too narrow.", "With a U, an order of the d orbitals can distort a crystal far more than it really does."], "caution": "Some of these results are doubtful; see the notes after them.", "structure": {"cell": {"a": 8.266, "b": 8.271, "c": 8.296, "alpha": 62.26, "beta": 61.85, "gamma": 62.2}, "sites": [["Ni", "1a", 0, 0, 0], ["Fe", "1a", 0.2949, 0.2883, 0.2871], ["Fe", "1a", 0.4998, 0.4954, 0.496], ["Fe", "1a", 0.8005, 0.788, 0.7826], ["Cr", "1a", 0.1471, 0.1436, 0.1387], ["Cr", "1a", 0.6493, 0.6413, 0.6407], ["P", "1a", 0.1028, 0.6962, 0.3884], ["P", "1a", 0.1954, 0.5934, 0.892], ["P", "1a", 0.3973, 0.0902, 0.6903], ["P", "1a", 0.6001, 0.8932, 0.1903], ["P", "1a", 0.698, 0.3924, 0.0875], ["P", "1a", 0.8991, 0.1924, 0.5931], ["O", "1a", 0.0446, 0.6255, 0.8164], ["O", "1a", 0.0533, 0.2074, 0.3863], ["O", "1a", 0.0823, 0.9003, 0.2373], ["O", "1a", 0.1438, 0.7488, 0.9689], ["O", "1a", 0.159, 0.5366, 0.3124], ["O", "1a", 0.2145, 0.387, 0.0444], ["O", "1a", 0.2443, 0.0757, 0.895], ["O", "1a", 0.2543, 0.6616, 0.4642], ["O", "1a", 0.3247, 0.1313, 0.5343], ["O", "1a", 0.3952, 0.0419, 0.2044], ["O", "1a", 0.4011, 0.5822, 0.736], ["O", "1a", 0.4705, 0.2487, 0.645], ["O", "1a", 0.5502, 0.3067, 0.1277], ["O", "1a", 0.5542, 0.8877, 0.703], ["O", "1a", 0.5941, 0.7369, 0.3909], ["O", "1a", 0.6398, 0.4723, 0.2444], ["O", "1a", 0.6568, 0.8174, 0.0318], ["O", "1a", 0.7084, 0.5476, 0.8857], ["O", "1a", 0.7425, 0.3971, 0.5751], ["O", "1a", 0.7505, 0.9744, 0.1571], ["O", "1a", 0.825, 0.0366, 0.6325], ["O", "1a", 0.8982, 0.7018, 0.5429], ["O", "1a", 0.9033, 0.2439, 0.0759], ["O", "1a", 0.9681, 0.1543, 0.7486]], "relaxed_in": "r²SCAN+U (U = 2.4 eV on Ni, 2.5 eV on Fe and 1 eV on Cr)", "starting_structure": "a calculated one from the Materials Project"}, "values": {"magnetic_order": "antiferromagnetic", "kind_of_order_is_decided_in_this_method": false, "net_moment_μB_per_formula_unit": 0.0, "site_moments_μB": {"Ni": [1.93, -1.93], "Fe3": [3.96, -3.96], "Fe2": [3.95, -3.95], "Fe1": [3.95, -3.95], "Cr2": [2.5, -2.5], "Cr1": [2.49, -2.49], "O2": [0.05, -0.05], "O6": [0.05, -0.05], "O10": [0.03, -0.03], "O22": [0.06, -0.06], "O18": [0.06, -0.06], "O14": [0.04, -0.04], "O17": [0.08, -0.08], "O21": [0.09, -0.09], "O1": [0.09, -0.09], "O9": [0.09, -0.09], "O5": [0.1, -0.1], "O24": [0.05, -0.05], "O4": [0.07, -0.07], "O20": [0.24, -0.24], "O8": [0.08, -0.08], "O16": [0.1, -0.1], "O12": [0.09, -0.09], "O23": [0.05, -0.05], "O7": [0.06, -0.06], "O3": [0.05, -0.05], "O19": [0.05, -0.05], "O11": [0.06, -0.06]}, "list_of_orders": [{"order": "spins opposed in all of the Cr–Ni pairs at 2.83 Å, none of the Cr–Fe pairs at 2.92 Å, all at 2.94 Å and none of the Fe–Ni pairs at 4.21 Å", "energy_meV_per_magnetic_atom": -8.9}, {"order": "spins opposed in none of the Cr–Ni pairs at 2.83 Å, all of the Cr–Fe pairs at 2.92 Å, all at 2.94 Å and none of the Fe–Ni pairs at 4.21 Å (1.5 μB on Ni)", "energy_meV_per_magnetic_atom": -8.7}, {"order": "the ground state's order (spins opposed in all of the Cr–Ni pairs at 2.83 Å, none of the Cr–Fe pairs at 2.92 Å, all at 2.94 Å and all of the Fe–Ni pairs at 4.21 Å)", "energy_meV_per_magnetic_atom": -8.6}, {"order": "Cr opposed to Ni and Fe (spins opposed in all of the Cr–Ni pairs at 2.83 Å, all of the Cr–Fe pairs at 2.92 Å, all at 2.94 Å and none of the Fe–Ni pairs at 4.21 Å) (1.5 μB on Ni)", "energy_meV_per_magnetic_atom": -4.1}, {"order": "parallel spins (1.5 μB on Ni)", "energy_meV_per_magnetic_atom": 0}, {"order": "Fe and Cr opposed to Ni (spins opposed in all of the Cr–Ni pairs at 2.83 Å, none of the Cr–Fe pairs at 2.92 Å, none at 2.94 Å and all of the Fe–Ni pairs at 4.21 Å)", "energy_meV_per_magnetic_atom": 1.2}, {"order": "Fe opposed to Ni and Cr (spins opposed in none of the Cr–Ni pairs at 2.83 Å, all of the Cr–Fe pairs at 2.92 Å, all at 2.94 Å and all of the Fe–Ni pairs at 4.21 Å) (1.5 μB on Ni)", "energy_meV_per_magnetic_atom": 13.3}]}, "ground_state": {"method": "r²SCAN+U", "program": "dft", "energy_above_hull_meV_per_atom": 75}, "notes_on_the_results": {"notes": ["By their coarse meshes of k-points, the list's energies can be several meV off.", "The crystal's relaxation began in space group R3 with 36 atoms in the primitive cell, and didn't keep that symmetry.", "The magnetic order is undecided, since the lowest states are too close to rank with confidence. One of them has a net moment of 6.0 μB per formula unit, and the values are for another. Spins are opposed in all of the Cr1–Ni pairs at 2.86 Å and in all of the Cr2–Fe3 pairs at 2.93 Å.", "This is the lowest state found from 50 collinear starts. The list's distances and energies, per Ni or Fe or Cr atom, are from rougher runs with fewer k-points, on the structure relaxed from parallel spins. With the two compared states relaxed and with the full k-points, this state lies 20 meV per Ni or Fe or Cr atom below parallel spins. The order that is lowest in the list ends 0.6 meV per Ni or Fe or Cr atom above this one. The list leaves out further states, from −8.1 up. In the list, the states at −8.7, −4.1, 0, +1.2 and +13.3 are metals.", "This order ends lower than in the list, after a relaxation that shifts atoms by up to 0.16 Å.", "The electrons with a U may settle in several states, and this is the lowest that a search found in this cell. The orbitals with a U have less symmetry than the starting structure, and the atoms were free to follow."]}}